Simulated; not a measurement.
{"formula": "Tl2NiO4", "space_group": "Ima2", "property": "Bader charges", "method": {"name": "r²SCAN+U (U = 2.4 eV on Ni), with Bader's analysis of the density", "program": "our DFT code", "known_error": "In our tests on over 100 crystals, our DFT code's and VASP's mean charges of an element differed by 0.01 e in the median, and by about 0.3 e at most, in perchlorates, where our DFT code's match a calculation with all the electrons."}, "notes": ["A Bader charge is not an oxidation state: in a salt it's usually smaller, and in an alloy it also counts how the atoms share the space.", "Our own script averages the atoms' charges, and gives any maximum of the density on a bond between two like atoms of a non-metal or metalloid to those atoms.", "The values leave out spin–orbit coupling.", "The remaining notes are on the crystal's structure and ground state.", "In our tests on oxides of divalent Mn or Ni, the gap in r²SCAN with a U was mostly too narrow, by up to 1.8 eV.", "r²SCAN+U can choose the wrong magnetic order, or give one to a crystal that really has none.", "With a U, an order of the d orbitals can distort a crystal far more than it really does."], "caution": "The crystal's structure or ground state is in some doubt; see the notes after the results.", "values": {"mean_charges_e": {"Tl": 1.56, "Ni": 1.35, "O": -1.12}, "mean_basin_volumes_Å3": {"Tl": 15.1, "Ni": 12.4, "O": 13.7}}, "structure": {"cell": {"a": 6.456, "b": 9.203, "c": 6.565}, "sites": [["Tl", "4a", 0, 0, 0], ["Tl", "4b", 0.25, 0.2484, 0.2475], ["Ni", "4b", 0.25, 0.6232, 0.0019], ["O", "4b", 0.25, 0.0053, 0.7559], ["O", "4b", 0.25, 0.5011, 0.7455], ["O", "8c", 0.0025, 0.2484, 0.9947]], "relaxed_in": "r²SCAN+U (U = 2.4 eV on Ni)", "starting_structure": "a calculated one from the Open Quantum Materials Database"}, "ground_state": {"method": "r²SCAN+U", "program": "our DFT code", "energy_above_hull_meV_per_atom": 172, "magnetic_order": "antiferromagnetic"}, "notes_on_the_results": {"notes": ["The remaining notes are on the crystal's structure and ground state.", "The crystal's relaxation began in space group I4_1/amd with 14 atoms in the primitive cell, and didn't keep that symmetry.", "Another structure of this formula, one built by analogy with a form of NiGa₂O₄, in space group Imma, lies 133 meV per atom below the crystal.", "The ground state's band edges weren't searched for again with spin–orbit coupling, so its gap with that may be too wide."]}, "run_times": {"this_property": ["Our DFT code, r²SCAN+U single point with Bader charges (28 atoms, 256 k-points, spin-polarised): 1.9 min on 16 vCPUs (Intel Xeon)."]}}